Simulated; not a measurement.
{"subject": "Diffusion of Mg along the coincidence interface of Cu(111) with β-Si3N4(0001)", "series": ["Solutes and the host's own atoms diffusing along the coincidence interface of Cu(111) with β-Si3N4(0001), in which the moving element changes", "Diffusion of Mg along interfaces of Cu (fcc), in which the liner or cap changes"], "method": "Plane-wave PAW r²SCAN, at a cutoff of 510 eV, with no spin–orbit coupling, zero-point energy, tunnelling or entropy. The periodic cell has 116 sites and one defect, 7.6 Å from its images. Its size is fixed, as are the atoms at its second interface, 14.0 Å away through the Cu and 11.9 Å on the other side. The perfect crystal's cell has 108 sites, and meshes that are about as dense. A learned potential proposed the defect's forms and the hops between them, some of several atoms at once, from 4.5 Å into the Cu, where heights are negative, to 1.0 Å beyond the interface. The guest wasn't tried on the sites of the Si3N4 or inside that, where it may lie lower. An optimiser of ours then relaxed on r²SCAN's forces the forms that might be lowest, and the forms and saddles of the lowest routes, aiming at 0.03 eV/Å, on 6 k-points and with a Gaussian smearing of 0.25 eV. Those runs had no spin. It passed by those of the host's hops that the potential, corrected by the case's DFT results, put about 0.3 eV or more under their route's top. Hops in which atoms pass from site to site in a ring round the cell were left out. Each relaxed hop was traced from end to end, in steps that move no atom by more than about 1 Å, so a short one may have no points but its ends and its top. No frequencies were calculated. Each energy is a single point on 42 k-points, with a search for lower electronic states, extrapolated from a smearing of 0.15 eV. There the program solves a few k-points and interpolates to the rest, and the search's trials take a coarser mesh. The other methods are such single points on r²SCAN's deciding structures, on 42 k-points, scaled to their own volume of Cu: PBEsol (480 eV, lengths × 0.9964) and RPBE (480 eV, lengths × 1.0269). Lengths, charges and moments are r²SCAN's. A route is a chain of hops that carries Mg on without end, at least partly along the named direction, and its migration barrier is its highest point over that defect's lowest form. A guest and its vacancy or extra atom travel together, within about half the cell's width, so routes on which they part are left out. Each activation energy counts from the lowest state in its own cell, so where the interface binds the mover it can have a higher one than the crystal and still carry more. An activation energy adds the cost of forming that defect from the lowest state of Mg in the same cell, with the host's atoms taken from or given to the perfect crystal.", "known_errors": "In random cases without a gap, a second search, twice as hard and on another potential, changed the easiest direction's value by 0.03 eV on average (2% of the mean value), and by over 0.1 eV in 4 of 32, and the other direction's by 0.02 eV on average (1% of the mean value), and by over 0.1 eV in 3 of 32. In tests, mostly of metals' grain boundaries, a new search in a cell of about twice the area changed the easiest direction's value by 0.15 eV on average (8% of the mean value), and by over 0.1 eV in 7 of 12, and the other direction's by 0.13 eV on average (6% of the mean value), and by over 0.1 eV in 3 of 11. One ordered boundary or interface at 0 K isn't a real one, which is more disordered and has many routes.", "lab_check": "This sort missed its lab check, of activation energies along wires' interfaces. Differences between liners or caps were off by 0.39 eV, or 128% of their measured size. Real liners and caps are often amorphous, and ours are crystals.", "clean_interface": {"method": "r²SCAN", "surface_cells_of_wire_and_partner": [9, 1], "angle_between_their_shortest_lattice_vectors_deg": 0.0, "wire_strain_percent": 0, "partner_principal_strains_percent": [-0.3, -0.3], "wire_thickness_A": 14.0, "partner_thickness_A": 11.8, "wire_atoms_in_a_full_layer": 9, "wire_atoms_added_at_the_interface": -3, "wires_outer_layers": [{"atoms": 6, "spacing_from_the_partners_first_layer_A": 1.36}], "pairs_across_the_interface": {"Cu-N": {"shortest_A": 2.0, "within_2.44_A": {"pairs_per_nm2": 12.0, "mean_A": 2.01}}, "Cu-Si": {"shortest_A": 2.43, "within_2.92_A": {"pairs_per_nm2": 12.0, "mean_A": 2.51}}}, "work_of_parting_one_layer_within_the_wire_J_m2": 2.68, "found_by": "learned potentials' searches over translations and the number of the wire's atoms, with the lowest forms relaxed in r²SCAN. The orientation and termination were chosen, and the interface was kept sharp."}, "doubts": ["Some of these results are doubtful; see the notes after them."], "in_the_perfect_crystal": [{"defect": "Mg on a site", "searched": {"PET-MAD": {"starts": 5, "forms": 1}, "r²SCAN": {"forms": 1}}, "forms": [{"form": "A", "Mg": {"neighbours_A": {"Cu": [2.58, 2.58, 2.58, 2.58, 2.58, 2.58, 2.58, 2.58, 2.58, 2.58, 2.58, 2.58]}, "next_atom_beyond_those_A": 3.57, "Voronoi_volume_A3": 12.2, "from_the_nearest_Cu_site_A": 0.0, "Bader_charge_e": 1.59}, "over_the_lowest_form_eV": {"r²SCAN": 0.0}}], "lowest_form_over_the_lowest_state_of_Mg_here_eV": {"r²SCAN": 0.0, "PBEsol": 0.0, "RPBE": 0.0}}, {"defect": "Mg in place of Cu, with one Cu vacancy", "searched": {"PET-MAD": {"starts": 20, "forms": 6, "paths": 9}, "r²SCAN": {"forms": 2, "paths": 2, "further_tops_looked_at": 1}}, "forms": [{"form": "A", "Mg": {"neighbours_A": {"Cu": [2.53, 2.53, 2.53, 2.53, 2.57, 2.57, 2.66, 2.66, 2.66, 2.66, 2.74]}, "next_atom_beyond_those_A": 3.36, "Voronoi_volume_A3": 13.7, "from_the_nearest_Cu_site_A": 0.22, "Bader_charge_e": 1.58}, "emptiest_Cu_site_before_it_was_emptied": {"neighbours_A": {"Cu": [2.53, 2.53, 2.53, 2.53, 2.53, 2.53, 2.53, 2.53, 2.53, 2.53, 2.53, 2.53]}, "next_atom_beyond_those_A": 3.58, "Voronoi_volume_A3": 11.4}, "nearest_atom_to_that_site_now_A": 2.31, "Mg_to_that_A": 2.31, "over_the_lowest_form_eV": {"r²SCAN": 0.0}}, {"form": "B", "Mg": {"neighbours_A": {"Cu": [2.57, 2.58, 2.58, 2.58, 2.58, 2.58, 2.58, 2.59, 2.59, 2.59, 2.59, 2.59]}, "next_atom_beyond_those_A": 3.55, "Voronoi_volume_A3": 12.2, "from_the_nearest_Cu_site_A": 0.02, "Bader_charge_e": 1.59}, "emptiest_Cu_site_before_it_was_emptied": {"neighbours_A": {"Cu": [2.53, 2.53, 2.53, 2.53, 2.53, 2.53, 2.53, 2.53, 2.53, 2.53, 2.53, 2.53]}, "next_atom_beyond_those_A": 3.58, "Voronoi_volume_A3": 11.4}, "nearest_atom_to_that_site_now_A": 2.46, "Mg_to_that_A": 4.36, "over_the_lowest_form_eV": {"r²SCAN": 0.14}}], "lowest_form_over_the_lowest_state_of_Mg_here_eV": {"r²SCAN": 1.02, "PBEsol": 1.09, "RPBE": 0.89}, "main_hops": [{"hop": 1, "between_forms": ["A", "A"], "atoms_that_move_A": [["Mg", 2.08]], "Mg_at_the_top": {"neighbours_A": {"Cu": [2.42, 2.42, 2.42, 2.42, 2.77, 2.77, 2.77, 2.77]}, "next_atom_beyond_those_A": 3.29, "Voronoi_volume_A3": 15.1, "Bader_charge_e": 1.58}, "top_over_its_two_ends_eV": {"r²SCAN": [0.35, 0.35]}, "top_over_the_lowest_form_eV": {"r²SCAN": 0.35}}, {"hop": 2, "between_forms": ["A", "B"], "atoms_that_move_A": [["Cu", 2.44]], "Cu_at_the_top": {"neighbours_A": {"Cu": [2.33, 2.34, 2.34, 2.34]}, "next_atom_beyond_those_A": 2.7, "Voronoi_volume_A3": 14.4, "Bader_charge_e": 0.04}, "top_over_its_two_ends_eV": {"r²SCAN": [0.77, 0.63]}, "top_over_the_lowest_form_eV": {"r²SCAN": 0.77}}], "lowest_route_in_any_direction": {"hops_in_a_repeat": 7, "repeat_A": 2.53, "highest_hop": 2, "migration_barrier_eV": {"r²SCAN": 0.77, "PBEsol": 0.79, "RPBE": 0.66}}}, {"defect": "Mg as an interstitial, or on a site beside an interstitial Cu atom", "not_calculated": "The learned potential put this defect's forms, and any routes that it found, over 1 eV above another's."}], "at_the_interface": [{"defect": "Mg on a site", "searched": {"PET-MAD": {"starts": 21, "forms": 5}, "r²SCAN": {"forms": 1}}, "forms": [{"form": "A", "Mg": {"height_A": -0.48, "neighbours_A": {"N": [2.03]}, "next_atom_beyond_those_A": 2.52, "Voronoi_volume_A3": 13.7, "from_the_nearest_Cu_site_A": 0.38, "Bader_charge_e": 1.63}, "over_the_lowest_form_eV": {"r²SCAN": 0.0}}], "lowest_form_over_the_lowest_state_of_Mg_here_eV": {"r²SCAN": 0.0, "PBEsol": 0.0, "RPBE": 0.0}}, {"defect": "Mg in place of Cu, with one Cu vacancy", "searched": {"PET-MAD": {"starts": 102, "forms": 66, "paths": 275}, "r²SCAN": {"forms": 16, "paths": 11, "further_tops_looked_at": 16}}, "forms": [{"form": "A", "Mg": {"height_A": -0.2, "neighbours_A": {"N": [2.19, 2.29, 2.39], "Cu": [2.55, 2.56, 2.75], "Si": [2.77]}, "next_atom_beyond_those_A": 2.89, "Voronoi_volume_A3": 14.6, "from_the_nearest_Cu_site_A": 1.07, "Bader_charge_e": 1.67}, "emptiest_Cu_site_before_it_was_emptied": {"height_A": -0.68, "neighbours_A": {"N": [2.01]}, "next_atom_beyond_those_A": 2.46, "Voronoi_volume_A3": 12.8}, "nearest_atom_to_that_site_now_A": 1.85, "Mg_to_that_A": 1.85, "over_the_lowest_form_eV": {"r²SCAN": 0.0}}, {"form": "B", "Mg": {"height_A": -1.32, "neighbours_A": {"N": [2.37, 2.57], "Cu": [2.68, 2.73, 2.74, 2.79, 2.81, 2.96, 3.04, 3.17], "Si": [2.72, 2.82]}, "next_atom_beyond_those_A": 3.59, "Voronoi_volume_A3": 16.5, "from_the_nearest_Cu_site_A": 1.2, "Bader_charge_e": 1.63}, "emptiest_Cu_site_before_it_was_emptied": {"height_A": -2.75, "neighbours_A": {"Cu": [2.49, 2.49, 2.51, 2.51, 2.51, 2.51, 2.51, 2.51, 2.52, 2.56]}, "next_atom_beyond_those_A": 3.47, "Voronoi_volume_A3": 13.0}, "nearest_atom_to_that_site_now_A": 1.49, "Mg_to_that_A": 1.49, "over_the_lowest_form_eV": {"r²SCAN": 0.28}}, {"form": "C", "Mg": {"height_A": -2.34, "neighbours_A": {"Cu": [2.49, 2.57, 2.61, 2.68, 2.81, 2.82, 2.84, 2.96, 3.14], "Si": [3.09]}, "next_atom_beyond_those_A": 3.17, "Voronoi_volume_A3": 17.2, "from_the_nearest_Cu_site_A": 0.84, "Bader_charge_e": 1.58}, "emptiest_Cu_site_before_it_was_emptied": {"height_A": -2.68, "neighbours_A": {"Cu": [2.41, 2.51, 2.51, 2.53, 2.54, 2.55, 2.55, 2.56, 2.56, 2.56, 2.56]}, "next_atom_beyond_those_A": 3.48, "Voronoi_volume_A3": 12.3}, "nearest_atom_to_that_site_now_A": 1.86, "Mg_to_that_A": 1.86, "over_the_lowest_form_eV": {"r²SCAN": 0.98}}, {"form": "D", "Mg": {"height_A": -1.87, "neighbours_A": {"N": [2.45], "Cu": [2.51, 2.56, 2.57, 2.66, 2.67, 2.83, 2.87, 3.09], "Si": [2.86, 3.09]}, "next_atom_beyond_those_A": 3.28, "Voronoi_volume_A3": 15.2, "from_the_nearest_Cu_site_A": 1.02, "Bader_charge_e": 1.6}, "emptiest_Cu_site_before_it_was_emptied": {"height_A": -0.68, "neighbours_A": {"N": [2.0]}, "next_atom_beyond_those_A": 2.41, "Voronoi_volume_A3": 12.2}, "nearest_atom_to_that_site_now_A": 2.08, "Mg_to_that_A": 3.26, "over_the_lowest_form_eV": {"r²SCAN": 1.38}}], "main_hops": [{"hop": 1, "between_forms": ["B", "D"], "atoms_that_move_A": [["Cu", 2.16], ["Mg", 1.08]], "Mg_at_the_top": {"height_A": -1.81, "neighbours_A": {"Cu": [2.5, 2.56, 2.61, 2.64, 2.71, 2.83, 2.97], "N": [2.51], "Si": [2.85, 3.05]}, "next_atom_beyond_those_A": 3.16, "Voronoi_volume_A3": 15.3, "Bader_charge_e": 1.6}, "top_over_its_two_ends_eV": {"r²SCAN": [1.32, 0.22]}, "top_over_the_lowest_form_eV": {"r²SCAN": 1.6}}, {"hop": 2, "between_forms": ["one that isn't listed", "one that isn't listed"], "atoms_that_move_A": [["Cu", 2.4]], "Cu_at_the_top": {"height_A": -2.56, "neighbours_A": {"Cu": [2.34, 2.39, 2.46]}, "next_atom_beyond_those_A": 2.8, "Voronoi_volume_A3": 16.7, "Bader_charge_e": 0.01}, "top_over_the_lowest_form_eV": {"r²SCAN": 1.61}}, {"hop": 3, "between_forms": ["C", "D"], "atoms_that_move_A": [["Cu", 2.59], ["Mg", 0.85]], "Mg_at_the_top": {"height_A": -2.43, "neighbours_A": {"Cu": [2.49, 2.5, 2.55, 2.58, 2.6, 2.62, 2.67, 2.71, 2.74, 2.79]}, "next_atom_beyond_those_A": 3.28, "Voronoi_volume_A3": 14.3, "Bader_charge_e": 1.57}, "top_over_its_two_ends_eV": {"r²SCAN": [0.65, 0.25]}, "top_over_the_lowest_form_eV": {"r²SCAN": 1.62}}, {"hop": 4, "between_forms": ["one that isn't listed", "one that isn't listed"], "atoms_that_move_A": [["Cu", 2.9]], "Cu_at_the_top": {"height_A": -2.55, "neighbours_A": {"Cu": [2.29, 2.4, 2.63, 2.66, 2.77, 2.77], "Mg": [2.59]}, "next_atom_beyond_those_A": 2.94, "Voronoi_volume_A3": 15.1, "Bader_charge_e": -0.15}, "top_over_the_lowest_form_eV": {"r²SCAN": 1.63}}], "lowest_route_along_[-101]": {"hops_in_a_repeat": 23, "repeat_A": {"[-101]": 3.79, "[1-21]": 6.57}, "highest_hop": 4, "migration_barrier_eV": {"r²SCAN": 1.63, "PBEsol": 1.48, "RPBE": 1.49}}, "lowest_route_along_[1-21]": {"hops_in_a_repeat": 23, "repeat_A": {"[-101]": 3.79, "[1-21]": 6.57}, "highest_hop": 4, "migration_barrier_eV": {"r²SCAN": 1.63, "PBEsol": 1.48, "RPBE": 1.49}}}, {"defect": "Mg as an interstitial, or on a site beside an interstitial Cu atom", "searched": {"PET-MAD": {"starts": 178, "forms": 23, "paths": 229}, "r²SCAN": {"forms": 6, "paths": 7, "further_tops_looked_at": 7}}, "forms": [{"form": "A", "Mg": {"height_A": -0.56, "neighbours_A": {"N": [2.05]}, "next_atom_beyond_those_A": 2.53, "Voronoi_volume_A3": 13.9, "from_the_nearest_Cu_site_A": 0.3, "Bader_charge_e": 1.63}, "Cu_atom_farthest_off_a_site": {"height_A": -1.18, "neighbours_A": {"N": [1.95], "Cu": [2.32, 2.34, 2.35]}, "next_atom_beyond_those_A": 2.61, "Voronoi_volume_A3": 12.8, "from_the_nearest_Cu_site_A": 2.03}, "Mg_to_that_A": 3.01, "host_atoms_well_off_their_sites": 1, "over_the_lowest_form_eV": {"r²SCAN": 0.0}}, {"form": "B", "Mg": {"height_A": -1.26, "neighbours_A": {"N": [1.98], "Cu": [2.37, 2.37, 2.37, 2.81, 2.81, 2.81], "Si": [2.72, 2.72, 2.72]}, "next_atom_beyond_those_A": 3.23, "Voronoi_volume_A3": 13.3, "from_the_nearest_Cu_site_A": 2.07, "Bader_charge_e": 1.6}, "over_the_lowest_form_eV": {"r²SCAN": 0.61}}], "main_hops": [{"hop": 1, "between_forms": ["B", "A"], "atoms_that_move_A": [["Mg", 3.16], ["Cu", 3.01], ["Cu", 2.88]], "Mg_at_the_top": {"height_A": -0.91, "neighbours_A": {"N": [2.11, 2.4], "Cu": [2.34, 2.53, 2.7, 2.71, 2.78], "Si": [2.57, 2.6]}, "next_atom_beyond_those_A": 2.83, "Voronoi_volume_A3": 13.3, "Bader_charge_e": 1.63}, "top_over_its_two_ends_eV": {"r²SCAN": [1.02, 1.62]}, "top_over_the_lowest_form_eV": {"r²SCAN": 1.62}}], "lowest_route_along_[-101]": {"hops_in_a_repeat": 5, "repeat_A": {"[-101]": 7.58, "[1-21]": 0.0}, "highest_hop": 1, "migration_barrier_eV": {"r²SCAN": 1.62, "PBEsol": 1.8, "RPBE": 1.46}}, "lowest_route_along_[1-21]": {"hops_in_a_repeat": 5, "repeat_A": {"[-101]": 3.79, "[1-21]": 6.57}, "highest_hop": 1, "migration_barrier_eV": {"r²SCAN": 1.62, "PBEsol": 1.8, "RPBE": 1.46}}}], "result": {"in the perfect crystal": {"carried_in_r²SCAN_by": "Mg in place of Cu, with one Cu vacancy", "activation_energy_eV": {"r²SCAN": 1.79, "PBEsol": 1.88, "RPBE": 1.55}}, "along [-101]": {"carried_in_r²SCAN_by": "Mg in place of Cu, with one Cu vacancy", "activation_energy_eV": {"r²SCAN": 1.84, "PBEsol": 1.75, "RPBE": 1.69}}, "along [1-21]": {"carried_in_r²SCAN_by": "Mg in place of Cu, with one Cu vacancy", "activation_energy_eV": {"r²SCAN": 1.84, "PBEsol": 1.75, "RPBE": 1.69}}, "segregation_energy_eV_negative_if_bound": {"r²SCAN": -0.78, "PBEsol": -0.7, "RPBE": -0.77}, "easiest_top_over_the_lowest_state_in_the_perfect_crystal_eV": {"r²SCAN": 1.06, "PBEsol": 1.05, "RPBE": 0.93}, "easiest_direction_less_the_perfect_crystal_eV": {"r²SCAN": 0.05, "PBEsol": -0.13, "RPBE": 0.15}, "agreement": "The methods disagree on the sign. In PBEsol the activation energy is lower along the interface. In RPBE the activation energy is higher along the interface. In r²SCAN the difference is within 0.05 eV of zero. They span 0.28 eV, or 187% of the largest.", "with_the_segregation_energy_counted": {"about": "That difference plus the segregation energy is the change in the activation energy of the flux of Mg, while it's dilute and in equilibrium with the perfect crystal. A strongly bound one soon fills its sites, and then gains less.", "easiest_direction_less_the_perfect_crystal_eV": {"r²SCAN": -0.73, "PBEsol": -0.83, "RPBE": -0.62}, "agreement": "The methods agree on the sign. In r²SCAN, PBEsol and RPBE that flux has a lower activation energy along the interface. They span 0.21 eV, or 25% of the largest."}, "log10_rates": {"about": "The common logarithm of (kT/h) exp(−E/kT), per second, with that activation energy as E. The prefactor is assumed, and entropies and correlation are left out, so it may be off by a few powers of ten.", "at_100_C": {"easiest direction": {"r²SCAN": -12.0, "PBEsol": -10.7, "RPBE": -9.9, "spread": 2.1}, "perfect crystal": {"r²SCAN": -11.3, "PBEsol": -12.5, "RPBE": -8.0, "spread": 4.5}}, "at_400_C": {"easiest direction": {"r²SCAN": -0.6, "PBEsol": 0.0, "RPBE": 0.5, "spread": 1.1}, "perfect crystal": {"r²SCAN": -0.3, "PBEsol": -0.9, "RPBE": 1.5, "spread": 2.4}}}}, "structures": {"of": "Mg in place of Cu, with one Cu vacancy, at the interface, relaxed in r²SCAN", "cell_A": [[7.5849, 0.0, 0.0], [-3.7924, 6.5687, 0.0], [0.0, 0.0, 25.8632]], "interface_at_z_A": 12.93, "symbols": "Si Si Si N N N N Si Si Si N N N N Cu Cu Cu Cu Cu Cu Cu Cu Cu Si Si Si N N N N Si Si Si N N N N Si Si Si N N N N Si Si Si N N N N Si Si Si N N N N Si Si Si N N N N Cu Cu Cu Cu Cu Cu Cu Cu Cu Cu Cu Cu Cu Cu Cu Cu Cu Cu Cu Cu Cu Cu Cu Cu Cu Cu Cu Cu Cu Cu Cu Cu Cu Cu Cu Cu Cu Cu Cu Cu Cu Cu Cu Cu Cu Cu Cu Cu Cu Mg", "lowest_form_A": [[0.22, 2.67, 22.4], [1.38, 5.42, 22.4], [-1.58, 5.06, 22.4], [0.01, 4.39, 22.44], [6.22, 1.98, 22.35], [2.78, 4.4, 22.35], [2.4, 0.21, 22.35], [3.6, 3.95, 23.8], [2.38, 1.15, 23.8], [5.42, 1.49, 23.8], [3.8, 2.2, 23.8], [-2.41, 4.61, 23.84], [1.02, 2.18, 23.84], [1.41, 6.37, 23.84], [2.53, 3.04, 25.83], [1.3, 5.21, 25.47], [3.7, 0.68, 25.83], [5.16, 2.87, 25.83], [3.75, 5.14, 25.85], [6.37, 0.77, 25.85], [0.07, 2.86, 25.47], [-1.35, 5.09, 25.47], [1.28, 0.68, 25.85], [0.15, 2.6, 13.56], [1.42, 5.41, 13.6], [-1.64, 5.06, 13.59], [-0.0, 4.36, 13.44], [6.1, 2.06, 13.65], [2.8, 4.39, 13.64], [2.44, 0.2, 13.62], [3.58, 3.97, 15.11], [2.38, 1.17, 15.05], [5.38, 1.5, 15.09], [3.78, 2.22, 14.93], [-2.41, 4.63, 15.12], [0.98, 2.17, 15.07], [1.39, 6.35, 15.1], [0.18, 2.67, 16.54], [1.38, 5.41, 16.56], [-1.58, 5.09, 16.55], [-0.0, 4.38, 16.52], [6.18, 1.96, 16.55], [2.78, 4.4, 16.57], [2.4, 0.25, 16.53], [3.6, 3.92, 18.01], [2.4, 1.18, 17.99], [5.37, 1.51, 18.01], [3.79, 2.2, 17.98], [-2.41, 4.64, 18.01], [0.99, 2.18, 17.99], [1.4, 6.36, 18.01], [0.2, 2.67, 19.46], [1.38, 5.42, 19.47], [-1.58, 5.08, 19.47], [0.0, 4.39, 19.47], [6.2, 1.96, 19.46], [2.79, 4.41, 19.46], [2.39, 0.23, 19.45], [3.6, 3.92, 20.91], [2.41, 1.17, 20.91], [5.38, 1.51, 20.91], [3.8, 2.2, 20.93], [-2.4, 4.62, 20.92], [1.01, 2.19, 20.92], [1.41, 6.36, 20.92], [3.8, 2.19, 1.98], [2.5, 4.4, 1.97], [1.27, 6.56, 1.95], [-1.21, 2.21, 1.97], [-2.5, 4.38, 1.95], [0.01, 0.0, 2.01], [1.27, 2.2, 1.95], [0.01, 4.38, 1.67], [-1.26, 6.52, 1.97], [5.08, 1.45, 4.01], [3.8, 3.65, 4.02], [2.53, 5.83, 4.03], [0.02, 1.46, 4.03], [-1.23, 3.66, 3.98], [-2.51, 5.82, 4.03], [2.54, 1.45, 4.02], [1.26, 3.65, 3.98], [0.02, 5.81, 3.98], [0.02, 2.9, 6.08], [-1.24, 5.09, 6.07], [1.27, 0.72, 6.08], [2.53, 2.91, 6.08], [1.27, 5.09, 6.07], [3.81, 0.71, 6.06], [5.08, 2.92, 6.07], [3.81, 5.1, 6.1], [6.35, 0.72, 6.08], [1.29, 2.16, 8.16], [0.02, 4.32, 8.13], [2.54, -0.0, 8.12], [3.81, 2.18, 8.11], [2.54, 4.37, 8.17], [5.09, -0.01, 8.1], [6.33, 2.16, 8.17], [-2.5, 4.38, 8.14], [0.02, -0.02, 8.18], [2.59, 1.47, 10.21], [1.29, 3.6, 10.23], [0.04, 5.75, 10.03], [5.03, 1.44, 10.22], [3.82, 3.65, 10.18], [2.52, 5.82, 10.25], [0.0, 1.47, 10.25], [-1.27, 3.62, 10.22], [-2.45, 5.85, 10.25], [6.24, 0.63, 12.26], [3.98, 5.19, 12.24], [1.23, 1.0, 12.23], [3.78, 0.25, 12.11], [4.22, 2.7, 12.73]], "top_of_the_easiest_route_A": [[0.22, 2.67, 22.4], [1.38, 5.42, 22.4], [-1.58, 5.06, 22.4], [0.01, 4.39, 22.44], [6.22, 1.98, 22.35], [2.78, 4.4, 22.35], [2.4, 0.21, 22.35], [3.6, 3.95, 23.8], [2.38, 1.15, 23.8], [5.42, 1.49, 23.8], [3.8, 2.2, 23.8], [-2.41, 4.61, 23.84], [1.02, 2.18, 23.84], [1.41, 6.37, 23.84], [2.53, 3.04, 25.83], [1.3, 5.21, 25.47], [3.7, 0.68, 25.83], [5.16, 2.87, 25.83], [3.75, 5.14, 25.85], [6.37, 0.77, 25.85], [0.07, 2.86, 25.47], [-1.35, 5.09, 25.47], [1.28, 0.68, 25.85], [0.33, 2.58, 13.64], [1.49, 5.48, 13.58], [-1.54, 4.96, 13.57], [0.13, 4.33, 13.4], [6.28, 2.04, 13.62], [2.82, 4.38, 13.64], [2.47, 0.11, 13.6], [3.66, 3.89, 15.07], [2.48, 1.1, 15.04], [5.44, 1.52, 15.04], [3.84, 2.17, 14.95], [-2.32, 4.55, 15.09], [1.09, 2.13, 15.12], [1.46, 6.36, 15.09], [0.25, 2.64, 16.55], [1.45, 5.4, 16.53], [-1.52, 5.04, 16.54], [0.07, 4.36, 16.49], [6.24, 1.95, 16.53], [2.86, 4.38, 16.53], [2.45, 0.19, 16.54], [3.64, 3.9, 18.0], [2.45, 1.14, 17.99], [5.42, 1.49, 17.98], [3.83, 2.18, 17.97], [-2.36, 4.6, 18.0], [1.04, 2.15, 18.01], [1.45, 6.34, 17.99], [0.23, 2.66, 19.46], [1.42, 5.4, 19.46], [-1.55, 5.06, 19.47], [0.03, 4.37, 19.46], [6.23, 1.95, 19.45], [2.82, 4.39, 19.44], [2.42, 0.21, 19.45], [3.62, 3.91, 20.91], [2.42, 1.16, 20.91], [5.4, 1.5, 20.9], [3.81, 2.19, 20.92], [-2.39, 4.61, 20.92], [1.02, 2.18, 20.92], [1.42, 6.35, 20.91], [3.74, 2.23, 1.99], [2.44, 4.45, 1.96], [1.21, 6.6, 1.97], [-1.27, 2.25, 1.99], [-2.56, 4.41, 1.97], [-0.04, 0.04, 2.02], [1.2, 2.24, 1.95], [-0.05, 4.42, 1.68], [-1.31, 6.57, 1.99], [4.95, 1.54, 4.03], [3.68, 3.73, 4.03], [2.42, 5.91, 4.05], [-0.1, 1.54, 4.05], [-1.35, 3.73, 4.03], [-2.62, 5.9, 4.07], [2.41, 1.53, 4.03], [1.13, 3.73, 3.99], [-0.1, 5.89, 4.03], [-0.15, 3.02, 6.14], [-1.4, 5.2, 6.17], [1.11, 0.83, 6.12], [2.35, 3.03, 6.09], [1.11, 5.2, 6.14], [3.62, 0.83, 6.09], [4.9, 3.04, 6.09], [3.64, 5.21, 6.12], [6.14, 0.84, 6.07], [1.07, 2.31, 8.22], [-0.15, 4.47, 8.3], [2.31, 0.1, 8.23], [3.58, 2.33, 8.12], [2.33, 4.51, 8.24], [4.79, 0.13, 8.16], [6.08, 2.35, 8.16], [-2.7, 4.54, 8.22], [-0.3, 0.17, 8.1], [2.38, 1.56, 10.2], [-1.1, 5.21, 10.38], [4.79, 1.63, 10.19], [3.63, 3.79, 10.21], [1.98, 5.94, 10.26], [-0.36, 1.75, 10.21], [-3.16, 6.18, 10.17], [2.96, 2.79, 12.38], [6.24, 0.64, 12.21], [5.5, 3.17, 11.98], [4.02, 5.14, 12.25], [1.22, 0.98, 12.2], [3.8, 0.38, 12.05], [0.92, 3.75, 11.08]]}, "notes_on_the_results": {"doubts": ["For Mg in place of Cu, with one Cu vacancy, at the interface: at its highest point in either direction the two sides have sheared by 0.4 Å, which one defect couldn't do to a wide interface, so that barrier may depend on the cell's width.", "For Mg as an interstitial, or on a site beside an interstitial Cu atom, at the interface: in this narrow cell it can travel through its periodic image, by a closed row of displaced atoms or by leaving a part of itself behind, which is no lone defect's route. Such forms, and the hops whose proposed paths do so, were set aside. ", "For Mg as an interstitial, or on a site beside an interstitial Cu atom, at the interface: its highest hop along [-101] moves 3 atoms at once, by 9.1 Å in all, in a cell only 7.6 Å wide, so its barrier may depend on that width.", "For Mg as an interstitial, or on a site beside an interstitial Cu atom, at the interface: its highest hop along [1-21] moves 3 atoms at once, by 9.1 Å in all, in a cell only 7.6 Å wide, so its barrier may depend on that width."]}, "run_times": ["search for forms and paths on the learned potential PET-MAD, 32 runs (107 to 117 atoms): 2 to 4,138 s each on 8 vCPUs (AMD EPYC, Intel Xeon).", "search for forms and paths on the learned potential PET-MAD, 4 runs (115 to 117 atoms): 29 to 1,757 s each on 16 vCPUs (AMD EPYC, Intel Xeon).", "force constants on the learned potential PET-MAD, from which DFT's optimiser starts, 19 runs (115 to 117 atoms): 28 to 155 s each on 8 vCPUs (AMD EPYC, Intel Xeon).", "r²SCAN relaxations of forms, paths and saddles in the DFT code, 29 runs (115 to 117 atoms): 9 to 107 s each on one H100.", "r²SCAN single point, with a search for lower electronic states, in the DFT code, 18 runs (107 to 117 atoms): 30 to 56 s each on one H100.", "PBEsol stresses of the perfect crystal, for its lattice, in the DFT code (1 atoms): 4 s on 16 vCPUs (AMD EPYC).", "PBEsol single point, with a search for lower electronic states, in the DFT code, 10 runs (107 to 117 atoms): 20 to 27 s each on one H100.", "RPBE stresses of the perfect crystal, for its lattice, in the DFT code (1 atoms): 5 s on 16 vCPUs (AMD EPYC).", "RPBE single point, with a search for lower electronic states, in the DFT code, 10 runs (107 to 117 atoms): 20 to 26 s each on one H100.", "r²SCAN single point, with a search for lower electronic states, in the DFT code (116 atoms): 39 s on one H200.", "PBEsol single point, with a search for lower electronic states, in the DFT code (116 atoms): 24 s on one H200.", "RPBE single point, with a search for lower electronic states, in the DFT code (116 atoms): 19 s on one H200.", "r²SCAN relaxations of forms, paths and saddles in the DFT code, 5 runs (107 to 108 atoms): 171 to 341 s each on 8 vCPUs (AMD EPYC, AMD EPYC 9755)."]}